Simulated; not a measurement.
{"formula": "Y2CmN3", "space_group": "P-3m1", "property": "relaxed structure and formation energy", "method": {"name": "r²SCAN", "program": "dft", "known_error": "On compounds of Pa to Cm in our tests, with or without rVV10, it missed over 50 measured formation enthalpies by 0.07 to 0.08 eV per atom and 147 volumes by 2.2% on average."}, "notes": ["DFT took every step of the relaxation. No distortion of lower symmetry was looked for, except any that an order of spins or orbitals brings, so the crystal may be unstable against one.", "The values with spin–orbit coupling rest on a further run, with no atom moved and the spins started along c. All the others leave it out. With Pa to Cm we haven't tested the coupling's effect on the formation energy against measurement, and it can differ much between functionals and between programs.", "The hull is built from a list of measured and predicted phases of these elements, in the same method. Most of those were relaxed by a learned potential and then loosely by DFT, which in a few left the potential's cell as it was.", "In our tests the cohesive energies of 22 transition metals missed by 0.4 eV per atom on average, and a compound carries its elements' errors in proportion.", "In our tests the cohesive energies of Th to Cm missed by up to 1 eV per atom.", "The density takes Cm's mass number as 247.", "The states at the Fermi level are averaged over about 0.1 eV.", "A label such as N1 counts that element's sites, in the structure's order.", "Our list of phases has no other structure of this formula, so none was compared.", "Nearly all the compounds of Cm from which the hull is built are copies of like elements' compounds, so a missing competing phase is likelier than usual.", "Curium has no stable isotope, so this crystal is radioactive.", "r²SCAN can choose the wrong magnetic order in a metal."], "caution": "Some of these results are doubtful; see the notes after them.", "structure": {"cell": {"a": 3.493, "c": 8.578}, "sites": [["Y", "2d", "1/3", "2/3", 0.3363], ["Cm", "1a", 0, 0, 0], ["N", "1b", 0, 0, 0.5], ["N", "2d", "1/3", "2/3", 0.828]], "relaxed_in": "r²SCAN", "before_relaxation": {"source": "a guess, made by putting other elements into another crystal's structure, with its cell estimated from like compounds, by learned potentials and a fit to DFT's volumes", "space_group": "P-3m1", "cell": {"a": 3.495, "c": 8.554}, "sites": [["Y", "2d", "1/3", "2/3", 0.3346], ["Cm", "1a", 0, 0, 0], ["N", "1b", 0, 0, 0.5], ["N", "2d", "1/3", "2/3", 0.8309]]}}, "values": {"formation_energy_eV_per_atom": -1.819, "energy_above_hull_meV_per_atom": 11, "cohesive_energy_eV_per_atom": 6.22, "band_gap_eV": 0.0, "states_at_fermi_level_per_eV_per_atom": 0.04, "unenhanced_sommerfeld_coefficient_mJ_per_K2_per_mol_of_atoms": 0.08, "density_g_per_cm3": 8.55, "volume_Å3_per_atom": 15.11, "magnetic_order": "ferromagnetic", "kind_of_order_is_decided_in_this_method": false, "net_moment_μB_per_formula_unit": 7.0, "formation_energy_with_spin_orbit_eV_per_atom": -1.822, "band_gap_with_spin_orbit_eV": 0.0, "states_at_fermi_level_with_spin_orbit_per_eV_per_atom": 0.04, "dimensions_of_bonding": 3, "is_polar": false, "nearest_neighbours_Å": {"Y–N": 2.46, "Cm–N": 2.5}, "neighbours": {"Y": "6 N at 2.46 Å and 9 Y (3 at 3.46 and 6 at 3.49 Å) [YN₆ octahedron]", "Cm": "6 N at 2.50 Å [CmN₆ octahedron]", "N1": "6 Y at 2.46 Å", "N2": "3 Y at 2.46 Å and 3 Cm at 2.50 Å"}, "shortest_distances_of_other_pairs_Å": {"Cm–Cm": 3.49, "Y–Cm": 3.52}, "lowest_mixture_of_other_formulas": [{"formula": "YN", "space_group": "Fm-3m", "share_of_atoms": 0.667, "formation_energy_eV_per_atom": -1.959, "structure_is_from": "the Materials Project"}, {"formula": "CmN", "space_group": "Fm-3m", "share_of_atoms": 0.333, "formation_energy_eV_per_atom": -1.573, "structure_is_by_analogy": true}], "energy_above_that_mixture_meV_per_atom": 11}, "notes_on_the_results": {"notes": ["Through its 6 N, Y shares edges with 9 Y and 3 Cm, and corners with 3 Y (Y–N–Y 180°) and 3 Cm. Through its 6 N, Cm shares edges with 6 Y and 6 Cm, and corners with 6 Y.", "The formation energy is relative to hcp Y (ferromagnetic in r²SCAN, unlike the real metal; the moments lower that metal by about 40 meV per Y atom), antiferromagnetic distorted double hcp Cm and N₂ molecules.", "The relaxed crystal is itself among the listed phases, one built by analogy with a form of GdY₂N₃.", "The magnetic order is undecided, since the lowest states are too close to rank with confidence.", "It has no gap, as the valence and conduction bands overlap, by at least 0.45 eV.", "With spin–orbit coupling it has no gap, as the valence and conduction bands, of both spins together, overlap by at least 0.44 eV. Without it there is none, as they overlap by at least 0.45 eV. The two overlaps come from different k-points, so a change in them needn't all be the coupling's.", "Its bands, in r²SCAN, touch or overlap only slightly, and that functional can close a real gap."]}, "run_times": {"relaxation_and_ground_state": ["r²SCAN single point, 6 runs (spin-polarised): from 20 s (6 atoms, 144 k-points) to 46 s (6 atoms, 1,152 k-points) on 4 vCPUs (Intel Xeon), summing to 3.4 min.", "r²SCAN single point, 5 runs (spin-polarised): from 12 s (12 atoms, 288 k-points, light settings) to 43 s (24 atoms, 144 k-points, light settings) on 16 vCPUs, summing to 1.9 min.", "r²SCAN relaxation (6 atoms, 540 k-points, spin-polarised, 7 steps): 52 s on 16 vCPUs (Intel Xeon).", "r²SCAN single point with band energies, 2 runs (6 atoms, 1,152 k-points, spin-polarised): 18 s (bands at 316 k-points) and 30 s (bands at 847 k-points) on 16 vCPUs (Intel Xeon).", "r²SCAN single point with band energies, 2 runs (6 atoms, 1,152 k-points, spin-polarised): 41 s (bands at 8 k-points) and 56 s (bands at 11 k-points) on 4 vCPUs (Intel Xeon).", "r²SCAN single point with density of states (6 atoms, 243 k-points, 1,944-point k-mesh for the density of states, spin-polarised): 7 s on 16 vCPUs (Intel Xeon).", "r²SCAN+SOC single point with density of states (6 atoms, 243 k-points, 1,944-point k-mesh for the density of states): 35 s on 16 vCPUs (Intel Xeon).", "r²SCAN+SOC single point with band energies (6 atoms, 243 k-points, bands at 13 k-points): 79 s on 4 vCPUs (Intel Xeon).", "Together these used 95 vCPU-minutes."]}}